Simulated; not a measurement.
{"formula": "K2SnI4", "space_group": "Cmmm", "property": "spin–orbit splittings at the band edges", "method": {"name": "r²SCAN with spin–orbit coupling", "program": "dft", "known_error": "In our tests on 11 semiconductors with no atom heavier than tellurium, r²SCAN's split-off energies were typically 5% under the measured ones (in Carrier and Wei, arXiv:cond-mat/0403409), while its gaps are usually too narrow, and its spin splittings have had only one test against measurement (Sakano et al., arXiv:1205.3005)."}, "notes": ["The bands, and so the gap, were made self-consistent with spin–orbit coupling, with no atom moved.", "The crystal has an inversion, which with time reversal keeps every level twofold, so no band's spins are split.", "Coordinates of k are in the reciprocal axes of the conventional cell.", "The remaining notes are on the crystal's structure and ground state.", "The gap of a halide in r²SCAN+rVV10 is typically 25 to 35% too narrow, by our tests.", "With spin–orbit coupling a gap in r²SCAN+rVV10 is usually too narrow, so it needn't be nearer the real one than the gap without."], "structure": {"cell": {"a": 10.074, "b": 13.812, "c": 4.685}, "sites": [["K", "4e", 0.25, 0.25, 0], ["Sn", "2c", 0.5, 0, 0.5], ["I", "4g", 0.2803, 0, 0], ["I", "4j", 0, 0.2684, 0.5]], "relaxed_in": "r²SCAN+rVV10", "starting_structure": "a calculated one from the Alexandria database"}, "values": {"r²SCAN_gap_without_the_coupling_eV": 2.72, "r²SCAN_gap_with_the_coupling_eV": 2.59, "valence_top_at": "near k = (0, 0, 0.33)", "conduction_bottom_at": "zone-boundary point k = (0.5, 0.5, 0)", "valence_spin_splitting_meV": 0, "valence_spin_splitting_coefficient_α_eV_Å": 0, "conduction_spin_splitting_meV": 0, "conduction_spin_splitting_coefficient_α_eV_Å": 0}, "ground_state": {"method": "r²SCAN+rVV10", "program": "dft", "energy_above_hull_meV_per_atom": 23, "magnetic_order": "none"}, "notes_on_the_results": {"notes": ["Without the coupling, neither edge is a threefold level that lies clear of the other bands, so no split-off energy is given."]}, "run_times": {"this_property": ["r²SCAN single point, 2 runs (7 atoms): 9 s (32 k-points) and 18 s (120 k-points) on 4 vCPUs (Intel Xeon).", "r²SCAN single point with band energies, 3 runs (7 atoms, 32 k-points): from 16 s (bands at 22 k-points) to 23 s (bands at 60 k-points) on 4 vCPUs (Intel Xeon), summing to 57 s.", "r²SCAN+SOC single point with band energies (7 atoms, 32 k-points, with a search for the band edges over many further k-points): 11 s on 16 vCPUs (Intel Xeon).", "Together these used 8.5 vCPU-minutes."]}}